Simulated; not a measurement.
{"formula": "Mo2Pt", "space_group": "I4_1/amd", "property": "plasma frequency and Fermi velocity", "method": {"name": "r²SCAN", "program": "The DFT code and BoltzTraP2 26.3.1", "known_error": "In our tests on 28 metals, its plasma frequencies missed the measured ones by 13% in the median and were mostly too high, most of all in the magnets Fe and FeSn, at 1.7 and 2.6 times the measured."}, "notes": ["BoltzTraP2 interpolated the bands from 741 irreducible k-points. The sums over the Fermi surface are at 300 K, without spin–orbit coupling. The plasma frequency is Drude's, unscreened. All electrons are taken to have one mean free path λ, which isn't calculated. Correlations that make electrons heavier are left out."], "values": {"plasma_frequency_eV": 4.74, "rms_fermi_velocity_1e5_m_per_s": 3.79, "resistivity_times_mean_free_path_1e-16_ohm_m2": 9.02, "lowest_plasma_frequency_eV": 3.64, "highest_plasma_frequency_eV": 5.2, "resistivity_times_mean_free_path_along_best_axis_1e-16_ohm_m2": 7.64, "resistivity_times_mean_free_path_along_worst_axis_1e-16_ohm_m2": 14.1}, "structure": {"origin_choice": 2, "cell": {"a": 3.95, "c": 23.555}, "sites": [["Mo", "8e", 0, 0.25, 0.1241], ["Mo", "8e", 0, 0.25, 0.7927], ["Pt", "8e", 0, 0.25, 0.2907]], "relaxed_in": "r²SCAN", "starting_structure": "a calculated one from the Alexandria database"}, "ground_state": {"method": "r²SCAN", "program": "dft", "energy_above_hull_meV_per_atom": 90, "magnetic_order": "none"}, "notes_on_the_results": {"notes": ["The plasma frequency is 5.20 eV in the ab plane and 3.64 along c, with a root mean square of 4.74. On their own k-mesh, these sums have 0.92 states per eV and atom at the Fermi level.", "The resistivity times λ is 7.64 × 10⁻¹⁶ Ω m² in the ab plane and 14.1 along c, with a harmonic mean of 9.02."]}, "run_times": {"this_property": ["r²SCAN single point with band energies (12 atoms, 256 k-points, bands at 51 k-points): 29 s on 4 vCPUs (Intel Xeon).", "r²SCAN single point with band energies, 6 runs (12 atoms, 256 k-points): from 10 s (bands at 119 k-points) to 43 s (bands at 741 k-points) on 16 vCPUs (Intel Xeon), summing to 2.3 min.", "BoltzTraP2, band interpolation and Boltzmann transport, 4 runs (12 atoms, 15 bands): from 5 s (51 irreducible k-points) to 9 s (741 irreducible k-points) on 4 vCPUs (Intel Xeon), summing to 24 s.", "Together these used 41 vCPU-minutes."]}}